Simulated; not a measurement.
{"formula": "C", "space_group": "P6_3/mmc", "property": "relaxed structure and ground state", "method": {"name": "LAK", "program": "VASP 6.6.1", "in_general": "The crystal is relaxed with density functional theory in VASP, a plane-wave PAW code, using LAK, a meta-GGA functional, with spin. DFT starts from a learned potential's guess (PET-MAD or PET-OMat) where that lies near the starting structure, and from the starting structure too where the guess goes far. A few collinear magnetic orders are tried wherever a moment survives, and the relaxation keeps the starting symmetry unless such an order lowers it. All this is at 0 K, for perfectly ordered crystals, without zero-point energy, spin–orbit coupling, a Hubbard U or long-range dispersion forces. VASP gives the energies, forces and stresses, and our own optimiser moves the atoms and the cell, with the stress corrected for the finite cutoff."}, "values": {"volume_Å3_per_atom": 9.21, "density_g_per_cm3": 2.17, "formation_energy_eV_per_atom": 0.0, "band_gap_eV": 0.0, "magnetic_order": "none"}, "structure": {"cell": {"a": 2.461, "c": 7.022}, "sites": [["C", "2b", 0, 0, 0.25], ["C", "2c", "1/3", "2/3", 0.25]], "relaxed_in": "LAK", "starting_structure": "a measured one from the Crystallography Open Database", "before_relaxation": {"space_group": "P6_3/mmc", "cell": {"a": 2.464, "c": 6.711}, "sites": [["C", "2b", 0, 0, 0.25], ["C", "2c", "1/3", "2/3", 0.25]]}}, "measured": ["Measured at an unlisted temperature: a = 2.464 Å and c = 6.711 Å (Trucano and Chen, Nature, 1975; COD 9011577). The relaxed volume is 4.4% larger."], "notes_on_the_results": {"notes": ["Relaxed C: space group P6_3/mmc, 4 atoms in the primitive cell, 9.21 Å³ per atom, 2.17 g/cm³", "Neighbours: C1 has 3 C at 1.42 Å. C2 has 3 C at 1.42 Å.", "The strongest bonds, judged by their lengths, form layers, and the shortest contact between those is C–C at 3.51 Å.", "DFT ends in this structure both from the starting structure and from a learned potential's guess.", "Formation energy: 0.000 eV per atom, from graphite (space group P6_3/mmc).", "Magnetism: no moments survive from a start with parallel spins.", "Band gap (LAK): none, or under 0.05 eV, as the valence and conduction bands touch or nearly do. The density of states at the Fermi level, averaged over about 0.1 eV, is under 0.02 per eV per atom."]}, "run_times": {"this_calculation": ["VASP, LAK single point, 2 runs (4 atoms, 192 k-points, spin-polarised, light settings): 24 to 25 s each on 4 vCPUs (AMD EPYC).", "The learned potential PET-OMat, finite-difference Hessian to precondition DFT's relaxation, 5 runs (4 atoms): 8 to 12 s each on 4 vCPUs, summing to 50 s.", "VASP, LAK relaxation, 5 runs (4 atoms): from 52 s (192 k-points, 3 steps) to 1.8 min (3,872 k-points, 3 steps) on 4 vCPUs, summing to 6.2 min.", "VASP, LAK single point with band energies (4 atoms, 845 k-points, bands at 1,003 k-points): 2.7 min on 4 vCPUs (Intel Xeon).", "Together these used 42 vCPU-minutes."]}}